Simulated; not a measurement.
{"formula": "Mg3CdTe4", "space_group": "P-4m2", "property": "point defect", "of": {"defect": "F on Te's site", "site": ["Te", "2g", 0, 0.5, 0.6285]}, "method": {"name": "HSE06 supercell at one k-point, with the atoms held where r²SCAN+rVV10 left them after a search in PBEsol, and corrected for its size", "program": "VASP 6.6.1, with our DFT code for the band gap and the permittivities, and pydefect 0.10.1 for the correction", "known_error": "Twenty donors' levels were 0.13 eV from measured ones on average, but the eight deeper than 0.1 eV were 0.3 off and the worst 1.2."}, "notes": ["Only the nearest neighbours are listed, so longer bonds may be left out.", "The remaining notes are on the crystal's structure and ground state.", "The gap in r²SCAN+rVV10 is typically 20 to 30% too narrow, by our tests.", "With spin–orbit coupling a gap in r²SCAN+rVV10 is usually too narrow, so it needn't be nearer the real one than the gap without."], "caution": "Some of these results are doubtful; see the notes after them.", "structure": {"cell": {"a": 4.571, "c": 12.894}, "sites": [["Mg", "1a", 0, 0, 0], ["Mg", "2f", 0.5, 0.5, 0.2484], ["Cd", "1d", 0, 0, 0.5], ["Te", "2g", 0, 0.5, 0.1243], ["Te", "2g", 0, 0.5, 0.6285]], "relaxed_in": "r²SCAN+rVV10", "starting_structure": "a calculated one, made by putting other elements into a structure from the Materials Project or the Crystallography Open Database and relaxing it with the learned potential PET-OMat"}, "values": {"host_band_gap_eV": 2.77, "stable_charges": null, "transition_levels": [{"charges": "+1/-1", "above_valence_band_eV": null, "below_conduction_band_eV": null}]}, "ground_state": {"method": "r²SCAN+rVV10", "program": "our DFT code", "energy_above_hull_meV_per_atom": 2, "magnetic_order": "none"}, "notes_on_the_results": {"notes": ["Charges from +1 to −1 were calculated, in a supercell of 48 atoms whose images lie 10.2 Å apart. There, at one mean-value k-point, away from Γ, VASP relaxed nine defect structures with PBEsol, and then, with r²SCAN+rVV10, the best at each charge that the defect held. A relaxation stops, often at its first step in the second functional, once it is predicted to gain under 4 meV more in the first or 8 meV in the second, and that gain is counted. One that runs out of steps may have up to 50 meV left. The size correction (after Kumagai and Oba) uses a static permittivity of 7.8 to 7.9 by axis. Of two sites it is on the one that is lowest at a charge of +1, by 1.20 eV in PBEsol. Its other charges were started only there, and on another site its levels may differ.", "VASP then ran HSE06 on four of the defect's structures and on the perfect cell, with the atoms held. Those are the states that were stable in r²SCAN or might become so, and the hybrid hasn't tested any other charge. The valence-band top is the perfect cell's highest level, moved by r²SCAN's step from its k-point to the true top, and the gap of 2.8 eV is HSE06's by our DFT code. These values leave out spin–orbit coupling, which narrows the ground state's gap by 0.25 eV.", "As the Fermi level rises through the gap, the defect's charge seems to go from +1 to −1. (+1/−1) isn't settled: at a charge of 0, the study in r²SCAN, with self-interaction taken out, traps its electron, and the hybrid binds it less than that study does, and by under 0.6 eV if at all, on a structure from that study. Whatever that state's energy, the charges +1 and −1 cross 1.85 eV above the valence-band top and 0.92 eV below the conduction-band bottom, so the donor level is at least that deep. The charge of −1 may not be stable at all, since the state at a charge of 0 may lie lower.", "Counting from the valence-band top, the study from r²SCAN+rVV10's energies, in the same gap, has (+1/−1) at 1.66 eV.", "At a charge of +1, it has 2 Mg at 1.91 Å, where Te had 2 Mg at 2.78 Å and 2 Cd at 2.82 Å (of which 2 Cd are now 4.24 to 4.31 Å away), and lies 1.1 Å off the site, and 2 Cd atoms have moved 0.7 Å away from the defect's site. At a charge of −1, it has 2 Mg at 1.90 Å, where Te had 2 Mg at 2.78 Å and 2 Cd at 2.82 Å (of which 2 Cd are now 3.43 Å away), and lies 1.5 Å off the site, and 2 Cd atoms have moved 0.8 to 0.9 Å towards the defect's site.", "These further numbers aren't settled. A state at a charge of 0 isn't counted, since a carrier is bound less than in r²SCAN with its self-interaction taken out. If it is counted, then by HSE06's own states, at +1, 0 and −1, the metastable (+1/0) lies 0.51 eV below the conduction-band bottom.", "HSE06 often makes so wide a gap too narrow, by a few tenths of an eV or, in the widest, by over 2 eV, so levels may lie further from one edge or both than is given, and one just inside the true gap may be missed."]}, "run_times": {"this_property": ["Our DFT code, r²SCAN single point, 2 runs (8 atoms): 7 s (32 k-points) and 13 s (128 k-points) on 4 vCPUs (Intel Xeon).", "Our DFT code, r²SCAN single point with band energies, 3 runs (8 atoms): from 9 s (32 k-points, bands at 3 k-points) to 15 s (147 k-points, bands at 4 k-points) on 4 vCPUs, summing to 38 s.", "Our DFT code, HSE06 single point with band energies (8 atoms, 36 k-points, bands at 2 k-points): 54 s on 16 vCPUs (AMD EPYC).", "Our DFT code, r²SCAN DFPT Γ-point phonons, permittivity and Born charges with their ground state (8 atoms, 72 k-points, further k-points of its own for the field's response): 49 s on 16 vCPUs (AMD EPYC).", "pydefect, finite-size charge corrections, 14 runs: 2 to 3 s each on 4 vCPUs, summing to 31 s.", "Its runs, timed or not, include those on the perfect crystal, and the semilocal search for the defect's structures."]}}